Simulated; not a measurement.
{"formula": "Sr2Pt4AgSn3", "space_group": "P-4m2", "property": "Mössbauer parameters", "of": {"nucleus": "119Sn"}, "method": {"name": "r²SCAN", "program": "dft", "known_error": "In our tests its isomer shifts missed 27 measured ones by 0.12 mm/s on average, and its splittings were typically a quarter off, and too large for tin(II)."}, "notes": ["The parameters are for atoms at rest. Velocities are for the γ ray of 23.87 keV. The splitting has the sign of eQVzz, for the excited level's tabulated quadrupole moment Q of −132 mb (Stone, IAEA, INDC(NDS)-0833, 2021). A site's number counts its element's sites in the structure's order.", "The isomer shift is against CaSnO₃ or SnO₂, from the density at the nucleus by a straight line that is fitted to the measured shifts of 27 sites. How well it ranks similar crystals hasn't been tested.", "Spin–orbit coupling is left out, which can move the gradients at and beside Pt and Sn. In our tests it moved some heavy elements' by next to nothing, and Bi's in Bi₂Se₃ by over half."], "structure": {"cell": {"a": 4.57, "c": 10.914}, "sites": [["Sr", "2g", 0, 0.5, 0.2522], ["Pt", "1a", 0, 0, 0], ["Pt", "1b", 0.5, 0.5, 0], ["Pt", "2g", 0, 0.5, 0.6358], ["Ag", "1c", 0.5, 0.5, 0.5], ["Sn", "1d", 0, 0, 0.5], ["Sn", "2g", 0, 0.5, 0.8749]], "relaxed_in": "r²SCAN", "starting_structure": "a calculated one from the Alexandria database"}, "values": {"sites": {"Sn1": {"isomer_shift_mm_per_s": 1.84, "quadrupole_splitting_mm_per_s": 0.64, "Vzz_1e21_V_per_m2": -7.74, "asymmetry": 0, "Vzz_axis": "along c"}, "Sn2": {"isomer_shift_mm_per_s": 1.62, "quadrupole_splitting_mm_per_s": 0.37, "Vzz_1e21_V_per_m2": -4.47, "asymmetry": 0.12, "Vzz_axis": "along c (towards a neighbouring Pt)"}}, "mean_isomer_shift_mm_per_s": 1.69}, "ground_state": {"method": "r²SCAN", "program": "dft", "energy_above_hull_meV_per_atom": 41, "magnetic_order": "none"}, "notes_on_the_results": {"notes": ["By Löwdin's projections, Sn1's valence shell holds 1.44 s and 2.84 p electrons, of which the p orbital along the axis of Vzz holds 0.99 electrons, and the two across it 0.93 each on average; Sn2's valence shell holds 1.36 s and 2.80 p electrons, of which the p orbital along the axis of Vzz holds 0.93 electrons, and the two across it 0.93 each on average. These counts move charge from anions to cations, so they compare only between sites with like neighbours, and to about 0.03 electron. In our tests an imbalance of under 0.2 electron followed the gradient poorly. In a few test crystals an s electron was worth about +3.6 mm/s of shift, and a p electron −0.4."]}, "run_times": {"this_property": ["r²SCAN single point with electric field gradients (10 atoms, 1,690 k-points): 28 s on 16 vCPUs (AMD EPYC).", "r²SCAN single point with electric field gradients (10 atoms, 784 k-points): 51 s on 4 vCPUs (AMD EPYC).", "r²SCAN single point (10 atoms, 384 k-points): 40 s on 4 vCPUs (AMD EPYC).", "Together these used 14 vCPU-minutes."]}}